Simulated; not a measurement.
{"formula": "PbS", "space_group": "Fm-3m", "property": "sound speeds, the Debye temperature, and rough estimates of the thermal conductivity", "method": {"name": "Christoffel's equation for sound, starting from the crystal as relaxed in MS2", "program": "VASP 6.6.1", "run_in": "MS2", "by_quantity": ["Debye temperature, longitudinal speed of sound, transverse speed of sound: MS2, from the elastic constants"], "in_general": "The elastic constants, from strained cells in the ground state's own method, give the speeds and the Debye temperature. Cahill's model gives the conductivity of a glass, and Slack's formula a rough one for the crystal, with no scattering calculated and the anharmonicity guessed from Poisson's ratio. In our test on 51 measured crystals, with r²SCAN's elastic constants, Slack's was typically off by a factor of 2.6, either way. The ground state's own program gives the stresses. Our own scripts fit the elastic constants to them, and apply the published formulas."}, "values": {"longitudinal_sound_speed_of_a_polycrystal_in_km/s": 3.67, "shear_sound_speed_of_a_polycrystal_in_km/s": 2.05, "Debye_mean_of_the_sound_speeds_in_km/s": 2.2, "highest_sound_speed_in_any_direction_in_km/s": 4.36, "lowest_sound_speed_in_any_direction_in_km/s": 1.6, "acoustic_impedance_of_a_polycrystal_in_MRayl": 27.8, "Debye_temperature_from_the_elastic_constants_in_K": 221, "least_lattice_thermal_conductivity_at_300_K_by_Cahill's_model_in_W/(m_K)": 0.47, "lattice_thermal_conductivity_at_300_K_by_Slack's_formula_in_W/(m_K)": 9.8}, "structure": {"cell": {"a": 5.938}, "sites": [["Pb", "4a", 0, 0, 0], ["S", "4b", 0.5, 0.5, 0.5]], "relaxed_in": "MS2", "starting_structure": "a measured one from the Crystallography Open Database"}, "notes_on_the_results": {"notes": ["Sound, from the elastic constants by VASP's MS2: in a polycrystal 3.67 km/s lengthwise and 2.05 in shear, from a bulk modulus of 59.5 GPa, a shear modulus of 32.0 GPa and a density of 7.59 g/cm³. Its acoustic impedance is 27.8 MRayl.", "The three waves' speeds in km/s are 4.36, 1.60 and 1.60 along a. Over all directions they range from 1.60 to 4.36.", "Debye temperature: 221 K, from a mean speed of 2.20 km/s, which is over the single crystal's directions and weights the slowest waves most.", "Cahill's model gives 0.47 W/(m K) at 300 K for the conductivity that its lattice would have as a glass, which is roughly the least that it could have.", "Slack's formula gives 9.8 W/(m K) at 300 K, for 2 atoms in the primitive cell and a Grüneisen parameter of 1.61, which is only guessed from Poisson's ratio, 0.27. No scattering of phonons was calculated."]}, "run_times": {"this_calculation": ["The learned potential PET-OMat, finite-difference Hessian to precondition DFT's relaxation, 2 runs (2 atoms): 1 s each on 4 vCPUs (AMD EPYC).", "VASP, MS2 relaxation in a fixed cell for the elastic constants, 2 runs (2 atoms, 7×7×7 k-mesh, 1 step): 33 to 34 s each on 4 vCPUs (AMD EPYC).", "Together these used 4.6 vCPU-minutes."]}}